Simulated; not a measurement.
{"formula": "K4GeO4", "space_group": "P-1", "property": "Seebeck coefficient against doping and temperature", "of": {"carriers": "holes"}, "method": {"name": "Boltzmann equation at a constant relaxation time, on r²SCAN's bands with spin–orbit coupling", "program": "The DFT code and BoltzTraP2 26.3.1", "known_error": "In our only tests with gaps over 1 eV in r²SCAN, on three oxides and TiCoSb, whose gaps reach 2.2 eV, it fell short of all 14 measured coefficients, typically by a third. Our checks add no k-points between the lines that a note describes, so a value can occasionally be off by several times what they show, above all where many bands cross near an edge, as in a supercell."}, "notes": ["Each mass is that of one parabolic band with as many holes and the same conductivity or Seebeck coefficient.", "The values without an axis are for grains of all orientations side by side. In so low a symmetry the axes are the conductivity's principal ones, which are found anew at each doping and temperature.", "While one sign of carrier conducts, the coefficient depends on how the relaxation time changes with energy, and not on its length. The second set of values has scattering in proportion to the density of states, which in doped crystals missed measurements by more, nearly always falling short, and sometimes had the wrong sign.", "Doping only moves the Fermi level in the static crystal's bands, which is crude at 10²¹ per cm³. Phonon drag and polarons are left out, and whether the crystal can be so doped or so heated isn't calculated.", "The remaining notes are on the crystal's structure and ground state.", "The gap in r²SCAN is typically 20 to 30% too narrow, by our tests."], "caution": "Some of these results are doubtful; see the notes after them.", "values": {"net_doping_per_cm3": [1e+18, 1e+19, 1e+20, 1e+21], "seebeck_coefficient_microvolt_per_K": {"300 K": [737, 538, 342, 156], "600 K": [817, 619, 420, 224], "900 K": [855, 656, 458, 260]}, "seebeck_coefficient_with_scattering_by_density_of_states_microvolt_per_K": {"300 K": [658, 460, 264, 81], "600 K": [761, 563, 365, 169], "900 K": [814, 616, 417, 220]}, "seebeck_coefficient_by_axis_microvolt_per_K": {"best conducting": {"300 K": [734, 536, 339, 153], "600 K": [811, 612, 414, 217], "900 K": [847, 648, 450, 251]}, "second": {"300 K": [745, 547, 350, 159], "600 K": [816, 618, 420, 222], "900 K": [852, 653, 455, 256]}, "third": {"300 K": [729, 531, 335, 161], "600 K": [843, 644, 447, 254], "900 K": [885, 687, 488, 292]}}, "conductivity_over_relaxation_time_1e18_per_ohm_m_s": {"300 K": [0.0028, 0.028, 0.27, 2.2], "600 K": [0.0012, 0.012, 0.12, 1.1], "900 K": [0.00073, 0.0073, 0.073, 0.68]}, "conductivity_over_relaxation_time_by_axis_1e18_per_ohm_m_s": {"best conducting": {"300 K": [0.0046, 0.046, 0.45, 3.6], "600 K": [0.0019, 0.019, 0.19, 1.7], "900 K": [0.0011, 0.011, 0.11, 1.1]}, "second": {"300 K": [0.0026, 0.026, 0.25, 2.1], "600 K": [0.0012, 0.012, 0.12, 1.0], "900 K": [0.0007, 0.007, 0.069, 0.65]}, "third": {"300 K": [0.0011, 0.011, 0.1, 0.79], "600 K": [0.00052, 0.0052, 0.051, 0.47], "900 K": [0.00036, 0.0036, 0.036, 0.34]}}, "fermi_level_below_the_valence_band_top_eV": {"300 K": [-0.16, -0.1, -0.04, 0.02], "600 K": [-0.4, -0.29, -0.17, -0.04], "900 K": [-0.66, -0.48, -0.3, -0.12]}, "conductivity_mass_in_electron_masses": {"300 K": [10, 10, 10, 13], "600 K": [23, 23, 24, 26], "900 K": [38, 38, 39, 41]}, "seebeck_mass_in_electron_masses": {"300 K": [6.6, 6.6, 6.6, 6.4], "600 K": [6.1, 6.1, 6.1, 5.9], "900 K": [5.5, 5.5, 5.4, 5.3]}, "highest_power_factor_over_relaxation_time_1e10_W_per_m_K2_s": {"300 K": 5.4, "600 K": 5.4, "900 K": 4.6}, "doping_at_that_power_factor_per_cm3": {"300 K": 7e+20, "600 K": 1e+21, "900 K": 1e+21}, "seebeck_coefficient_at_that_power_factor_microvolt_per_K": {"300 K": 185, "600 K": 224, "900 K": 260}, "gap_of_these_bands_eV": 3.51}, "structure": {"cell": {"a": 6.319, "b": 6.419, "c": 9.308, "alpha": 72.42, "beta": 80.19, "gamma": 66.5}, "sites": [["K", "2i", 0.2175, 0.4641, 0.1254], ["K", "2i", 0.2466, 0.2701, 0.5367], ["K", "2i", 0.2504, 0.9177, 0.3474], ["K", "2i", 0.2803, 0.0023, 0.9428], ["Ge", "2i", 0.2626, 0.6579, 0.7487], ["O", "2i", 0.0435, 0.7926, 0.8767], ["O", "2i", 0.1105, 0.6693, 0.6015], ["O", "2i", 0.4337, 0.3634, 0.8398], ["O", "2i", 0.4415, 0.8268, 0.6849]], "relaxed_in": "r²SCAN", "starting_structure": "a measured one from the Crystallography Open Database"}, "ground_state": {"method": "r²SCAN", "program": "dft", "energy_above_hull_meV_per_atom": 0, "magnetic_order": "none"}, "notes_on_the_results": {"notes": ["The holes are so heavy that they may hop rather than move in bands, which the calculation assumes.", "The bands have a gap of 3.51 eV, against a gap of 3.51 eV without spin–orbit coupling.", "Within 0.3 eV of their top, the valence bands have maxima at the zone-boundary point k = (0.5, 0.5, 0) (one valley), at the zone-boundary point k = (0, 0, 0.5) (one valley, 0.04 eV lower), at the zone-boundary point k = (0.5, 0.5, 0.5) (one valley, 0.07 eV lower), at the zone-boundary point k = (0.5, 0.5, 0) (one valley, 0.15 eV lower) and further off at other points. Here k is in the reciprocal axes of the conventional cell. Valleys with a barrier of under 15 meV between them count as one. Where two bands cross, the interpolation can make the crossing look like a valley.", "The sums count the calculated bands' states within 1.2 eV of the band edges, with BoltzTraP2's limit on the Fermi function's argument (fd._FD_XMAX) set to 60. For the second set, our script finds the mean squared velocity at each energy in bins of 0.005 meV, on up to eight randomly shifted k-meshes.", "BoltzTraP2 interpolated the bands from 1,298 k-points that symmetry leaves distinct, and misses further points near the edges by about 1 meV. The crystal's lattice planes lie up to 8.9 Å apart, so each k-point near a band edge was put on a line of 16 across the zone, at right angles to those planes. As a check, the sums were repeated with lines of half as many, and with a Fourier series that is smoother from one line to the next, each time with other random shifts. That changes the given tables of Seebeck coefficients and conductivities by 3% or less, with a coefficient's size taken as at least 86 μV/K and at most 500.", "The highest power factor is sought among the dopings of 10¹⁷ to 10²¹ per cm³ that give the coefficient the carriers' own sign, and leave the Fermi level within 0.5 eV of the gap. At 600 and 900 K it is still rising at one of those limits."]}, "run_times": {"this_property": ["r²SCAN+SOC single point with band energies, 3 runs (18 atoms, 32 k-points): from 35 s (bands at 43 k-points) to 53 s (bands at 102 k-points) on 16 vCPUs (AMD EPYC), summing to 2.2 min.", "r²SCAN+SOC single point with band energies, 5 runs (18 atoms, 32 k-points): from 83 s to 5.0 min (both of those: bands at 226 k-points) on 16 vCPUs (Intel Xeon), summing to 11 min.", "BoltzTraP2, band interpolation and Boltzmann transport, 3 runs (18 atoms, 18 bands): from 25 s (650 irreducible k-points) to 36 s (1,298 irreducible k-points) on 4 vCPUs (AMD EPYC), summing to 94 s.", "BoltzTraP2, band interpolation and search for valleys (18 atoms, 18 bands, 176 irreducible k-points): 5 s on 4 vCPUs (Intel Xeon).", "Together these used 3.7 vCPU-hours."]}}